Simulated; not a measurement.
{"formula": "Th4UO10", "space_group": "R-3m", "property": "orbital make-up of the electronic states", "method": {"name": "r²SCAN+U (U = 1 eV on uranium), with Löwdin's projections of the states", "program": "dft", "known_error": "We haven't tested it with a U on an f shell, and without a U another choice of orbitals often changes a share by 10 to 60% of itself, and typically moves a centre by 0.1 eV, or by 0.3 for an early metal's d and 0.7 for a metal's p."}, "notes": ["The DFT code projects the states on free atoms' orbitals, made orthogonal by Löwdin's method, and our own script averages over energy, so counts and shares are approximate.", "A shell's centre is the mean energy of the middle 80% of its filled states, over all its element's atoms, and its marks are the means around their 10% and 90% points. Its count includes its share of the bonds, so a formally empty shell has one too.", "What a shell has below the lowest energy that is counted, as in the 2s bands of N, O and F, is left out, so its count can be short.", "Energies are from the valence-band top, and states are counted down to −12 eV. A shell may have gaps between its marks, so its centre is a mean and needn't be a level. Weight in a distant band can pull a mark far out, and the centre too.", "The U lowers the filled states of the shell that it acts on and raises the empty ones, so these figures depend on its size.", "In reality the 5f states of U are much changed by spin–orbit coupling and by correlation, which are left out, so their figures are only a rough guide.", "The shares of the highest filled and the lowest empty state are means over any states that are degenerate with them. Those within 0.3 eV can differ, since a flatter band nearby can outweigh that state.", "In reality the 5f states of Th and U are much changed by spin–orbit coupling and by correlation, which are left out, so their figures are only a rough guide.", "The rest of the states lies in shells that aren't named, such as most elements' outer s, or in no orbital, as between the atoms. Most metals' empty p shells aren't projected on, so their neighbours' counts and shares take in part of that weight.", "The d shells of Th and U are wide enough to take in part of the neighbours' states, so their weight in the filled states can be too high.", "The f shell of Th is empty in the free atom, so its count is mixed in from other states, and its weight in the filled states depends much on the projection.", "These states are calculated without spin–orbit coupling, which would split Th 5f and Th 6d.", "The remaining notes are on the crystal's structure and ground state.", "The ground state's moments on uranium are the spins alone, without the orbital moments that spin–orbit coupling brings. The real moments on uranium, and their order, may be quite different, or they may vanish.", "In our tests on UO₂, CeO₂ and CeF₃, the gap in r²SCAN+U was about 1 to 3 eV too narrow (against the measured gaps in Chen and Kaltsoyannis, J. Phys. Chem. C 126, 11426, 2022; Lukens et al., Chemical Science, 2023; and Itoh et al., Journal of Luminescence, 2009).", "With spin–orbit coupling a gap in r²SCAN+U is usually too narrow, so it needn't be nearer the real one than the gap without.", "r²SCAN+U can choose the wrong magnetic order, or give one to a crystal that really has none."], "caution": "The crystal's structure or ground state is in some doubt; see the notes after the results.", "structure": {"cell": {"a": 3.941, "c": 48.389}, "sites": [["Th", "6c", 0, 0, 0.2003], ["Th", "6c", 0, 0, 0.3992], ["U", "3a", 0, 0, 0], ["O", "6c", 0, 0, 0.0491], ["O", "6c", 0, 0, 0.1499], ["O", "6c", 0, 0, 0.2506], ["O", "6c", 0, 0, 0.3492], ["O", "6c", 0, 0, 0.4496]], "relaxed_in": "r²SCAN+U (U = 1 eV on uranium)", "starting_structure": "a calculated one from the Alexandria database"}, "values": {"filled_shells": {"Th 6d": {"electrons_per_atom": 1.3, "centre_eV": -4.75, "lower_mark_eV": -5.7, "upper_mark_eV": -3.4}, "Th 5f": {"electrons_per_atom": 0.6, "centre_eV": -3.44, "lower_mark_eV": -4.8, "upper_mark_eV": -2.6}, "U 6d": {"electrons_per_atom": 1.4, "centre_eV": -4.79, "lower_mark_eV": -5.7, "upper_mark_eV": -3.3}, "U 5f": {"electrons_per_atom": 2.7, "centre_eV": -1.1, "lower_mark_eV": -3.9, "upper_mark_eV": -0.1}, "O 2p": {"electrons_per_atom": 4.7, "centre_eV": -3.84, "lower_mark_eV": -5.4, "upper_mark_eV": -2.6}}, "shares_within_0.3_eV_of_the_valence_band_top_percent": {"U 5f": 87, "O 2p": 10, "Th 5f": 1, "U 6d": 1, "the rest": 1}, "shares_within_0.3_eV_of_the_conduction_band_bottom_percent": {"U 5f": 92, "O 2p": 3, "Th 5f": 1, "U 6d": 1, "Th 6d": 1, "the rest": 1}, "shares_of_the_highest_filled_state_percent": {"U 5f": 83, "O 2p": 14, "Th 5f": 1, "the rest": 2}, "shares_of_the_lowest_empty_state_percent": {"U 5f": 95, "U 6d": 1, "O 2p": 1, "Th 5f": 1, "Th 6d": 1, "the rest": 1}, "other_spins_edge_below_the_valence_band_top_eV": 2.25, "other_spins_edge_above_the_conduction_band_bottom_eV": 0.81, "top_and_bottom_have_opposite_spins": false}, "ground_state": {"method": "r²SCAN+U", "program": "dft", "energy_above_hull_meV_per_atom": 8, "magnetic_order": "ferromagnetic", "kind_of_order_is_decided_in_this_method": false}, "notes_on_the_results": {"notes": ["The remaining notes are on the crystal's structure and ground state.", "The magnetic order is undecided, since the lowest states are too close to rank with confidence.", "An order of the f orbitals strains the crystal by up to 0.5% and shifts atoms by up to 0.03 Å, which is averaged out in the structure that is given.", "The electrons with a U may settle in several states, and this is the lowest that a search found in this cell."]}, "run_times": {"this_property": ["r²SCAN+U single point with density of states (15 atoms, 192 k-points, 1,024-point k-mesh for the density of states, spin-polarised): 2.7 min on 16 vCPUs (Intel Xeon)."]}}